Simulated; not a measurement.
{"formula": "Li2CeHgSe4", "space_group": "P2/m", "property": "effective masses", "method": {"name": "r²SCAN without spin–orbit coupling or phonons, as the bare bands' conductivity masses, averaged over each edge's carriers at 300 K", "program": "The DFT code and BoltzTraP2 26.3.1"}, "notes": ["A carrier's mass is the harmonic mean over directions.", "The distance to the next band is the least at one k-point, among the states within 0.1 eV of the edge.", "Spin–orbit coupling on its heavy atoms can change the masses markedly.", "Values are capped at 50 mₑ. A heavier mass is only rough, and the interpolation's noise can make it far too light.", "Coordinates of k are in the reciprocal axes of the conventional cell.", "The remaining notes are on the crystal's structure and ground state.", "r²SCAN leaves the 4f electron of trivalent Ce at the Fermi level, which can make an insulator a metal. A partly filled 4f shell has several states in r²SCAN, and a calculation can end in one that is up to 0.1 eV per atom above the lowest.", "With spin–orbit coupling a gap in r²SCAN is usually too narrow, so it needn't be nearer the real one than the gap without."], "caution": "Some of these results are doubtful; see the notes after them.", "values": {"electron_mass_mₑ": 40, "electron_masses_by_direction_mₑ": {"along b": 14, "along [101]": "over 50", "along [10−1]": "over 50"}, "electron_density_of_states_mass_mₑ": 40, "effective_density_of_conduction_states_at_300_K_per_cm3": 6.3e+21, "conduction_bottom_at": "Γ", "distance_to_the_next_conduction_band_eV": 0.0, "hole_mass_mₑ": 0.73, "hole_masses_by_direction_mₑ": {"along [101]": 0.35, "along b": 1.1, "along [10−1]": 3.8}, "hole_density_of_states_mass_mₑ": 1.5, "effective_density_of_valence_states_at_300_K_per_cm3": 4.7e+19, "valence_top_at": "zone-boundary point k = (0, 0.5, 0)", "distance_to_the_next_valence_band_eV": 0.56}, "structure": {"cell": {"a": 6.965, "b": 4.094, "c": 6.985, "beta": 111.07}, "sites": [["Li", "1a", 0, 0, 0], ["Li", "1e", 0.5, 0.5, 0], ["Ce", "1f", 0, 0.5, 0.5], ["Hg", "1g", 0.5, 0, 0.5], ["Se", "2m", 0.234, 0, 0.7702], ["Se", "2n", 0.2579, 0.5, 0.2585]], "relaxed_in": "r²SCAN", "starting_structure": "a calculated one from the Alexandria database"}, "ground_state": {"method": "r²SCAN", "program": "dft", "energy_above_hull_meV_per_atom": 85, "magnetic_order": "none"}, "notes_on_the_results": {"notes": ["The conduction band comes within 0.02 eV of its bottom at the zone-boundary point k = (0, 0.5, 0) too.", "Electrons, whose edge lies at Γ: 14.1 mₑ along b, 380 along [101] and 1400 along [10−1], with a harmonic mean of 40.4. Their band comes within 0.02 eV of that edge at the zone-boundary point k = (0, 0.5, 0), where the gap counts as direct. Their density-of-states mass, with all bands and valleys, is 39.9 mₑ. At the edge's own wavevector, the next band lies 0.12 eV higher. Among the states within 0.1 eV of the edge, that vertical distance falls to zero.", "With spin–orbit coupling the conduction bottom is at the zone-boundary point k = (0.5, 0.5, −0.5), so the electrons' masses may differ from these.", "The gap of these bands, 0.38 eV, is well under HSE06's with spin–orbit coupling, 0.86, so their edges may be other states than the real ones, or have other shapes.", "The conduction band may be cerium's 4f, which r²SCAN misplaces.", "The remaining notes are on the crystal's structure and ground state.", "In r²SCAN, a gap as narrow as this crystal's is often half the real one, or less.", "Its Ce comes out tetravalent, with no moment, which is doubtful in a compound without N, O, F or Cl: in our tests Ce was trivalent in all 30 such compounds that had a gap and a measured structure, though most of their formulas ask for that. So the real crystal, if it exists, may have moments on Ce, and then a narrower gap or none, whatever the method's usual error."], "on_the_method": {"known_error": "We have no test on bands as narrow as its electrons', whose masses depend strongly on the functional, and whose real carriers often hop as small polarons."}}, "run_times": {"this_property": ["r²SCAN single point with band energies, 2 runs (8 atoms, 120 k-points): 11 s (bands at 1 k-point) and 22 s (bands at 90 k-points) on 4 vCPUs (Intel Xeon).", "r²SCAN single point with band energies, 4 runs (8 atoms, 120 k-points): from 10 s (bands at 257 k-points) to 23 s (bands at 320 k-points) on 16 vCPUs (Intel Xeon), summing to 60 s.", "BoltzTraP2, band interpolation and Boltzmann transport (8 atoms, 9 bands, 605 irreducible k-points): 12 s on 4 vCPUs (AMD EPYC).", "Together these used 19 vCPU-minutes."]}}